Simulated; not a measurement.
{"formula": "BaGe4O9", "space_group": "P321", "property": "point defect", "of": {"defect": "interstitial Ge"}, "method": {"name": "HSE06 supercell at one k-point, with the atoms held where r²SCAN left them after a search in PBEsol, and corrected for its size", "program": "VASP 6.6.1, with our DFT code for the band gap and the permittivities, and pydefect 0.10.1 for the correction", "known_error": "This sort of defect wasn't checked systematically, but donors' levels deeper than 0.1 eV were 0.3 eV from measured ones on average, and anion vacancies' 0.5 eV."}, "notes": ["Charges from +4 to 0 were calculated, in a supercell of 84 atoms whose images lie 9.5 Å apart. There, at one mean-value k-point, away from Γ, VASP relaxed 20 defect structures with PBEsol, and then, with r²SCAN, the best at each charge that the defect held. A relaxation stops, often at its first step in the second functional, once it is predicted to gain under 4 meV more in the first or 8 meV in the second, and that gain is counted. One that runs out of steps may have up to 50 meV left. The size correction (after Kumagai and Oba) uses a static permittivity of 9.8 to 12.0 by axis.", "Only its likeliest places were calculated, so a lower one may have been missed. Only the nearest neighbours are listed, so longer bonds may be left out.", "The remaining notes are on the crystal's structure and ground state.", "The gap in r²SCAN is typically 20 to 30% too narrow, by our tests."], "caution": "Some of these results are doubtful; see the notes after them.", "structure": {"cell": {"a": 11.649, "c": 4.755}, "sites": [["Ba", "3e", 0.332, 0, 0], ["Ge", "1a", 0, 0, 0], ["Ge", "2d", "1/3", "2/3", 0.1011], ["Ge", "3f", 0.821, 0, 0.5], ["Ge", "6g", 0.1498, 0.6625, 0.5916], ["O", "3f", 0.5179, 0, 0.5], ["O", "6g", 0.0636, 0.1519, 0.2352], ["O", "6g", 0.1115, 0.7868, 0.6916], ["O", "6g", 0.182, 0.5885, 0.8753], ["O", "6g", 0.2501, 0.5137, 0.3256]], "relaxed_in": "r²SCAN", "starting_structure": "a calculated one from the Materials Project"}, "values": {"host_band_gap_eV": 5.2, "stable_charges": [4, 2, 0], "further_charges_may_be_stable": true, "transition_levels": [{"charges": "+4/+2", "above_valence_band_eV": 2.47, "below_conduction_band_eV": 2.72}, {"charges": "+2/0", "above_valence_band_eV": 4.14, "below_conduction_band_eV": 1.06}]}, "ground_state": {"method": "r²SCAN", "program": "our DFT code", "energy_above_hull_meV_per_atom": 0, "magnetic_order": "none"}, "notes_on_the_results": {"notes": ["VASP then ran HSE06 on five of the defect's structures and on the perfect cell, with the atoms held. Those are the states that were stable in r²SCAN or might become so, and the hybrid hasn't tested any other charge. The valence-band top is the perfect cell's highest level, moved by r²SCAN's step from its k-point to the true top, and the gap of 5.2 eV is HSE06's by our DFT code.", "As the Fermi level rises through the gap, the defect's charge goes from +4 to +2, then 0. (+4/+2) lies 2.47 eV above the valence-band top and 2.72 eV below the conduction-band bottom. It takes more than one electron at once (negative U), and there the charge +3 lies 0.34 eV higher. (+2/0) lies 4.14 eV above the valence-band top and 1.06 eV below the conduction-band bottom. It takes more than one electron at once (negative U), and there the charge +1 lies 0.72 eV higher. No negative state was found to be stable in the gap.", "Counting from the valence-band top, the study from r²SCAN's energies, in the same gap, has (+4/+2) at 2.39 eV; (+2/0) at 4.11 eV.", "At a charge of +2, it has 3 O at 1.93 to 2.33 Å. At a charge of 0, it has 2 O at 1.90 to 2.16 Å, and one O atom has moved 0.9 Å away from it. At a charge of +4, it has 5 O at 1.82 to 2.00 Å, and 9 O atoms have moved 0.6 to 0.8 Å off their sites.", "At a charge of +2 at least one starting structure didn't settle, or rearranged the whole cell, and is left out. No run was made at a negative charge, since the search stops where PBEsol shows no level of the defect's own for more electrons, so such a state isn't ruled out.", "HSE06 often makes so wide a gap too narrow, by a few tenths of an eV or, in the widest, by over 2 eV, so levels may lie further from one edge or both than is given, and one just inside the true gap may be missed.", "The remaining notes are on the crystal's structure and ground state.", "The crystal's relaxation began in space group P3 with 42 atoms in the primitive cell, and ended within 0.03 Å of the higher symmetry of space group P321."]}, "run_times": {"this_property": ["Our DFT code, r²SCAN single point (42 atoms, 20 k-points): 30 s on 4 vCPUs (AMD EPYC).", "Our DFT code, r²SCAN single point (42 atoms, 81 k-points): 27 s on 16 vCPUs (AMD EPYC).", "Our DFT code, HSE06 single point with band energies (42 atoms, 16 k-points, bands at 2 k-points): 5.9 min on 16 vCPUs (AMD EPYC).", "Our DFT code, r²SCAN single point with band energies (42 atoms, 45 k-points, bands at 4 k-points): 21 s on 16 vCPUs (AMD EPYC).", "Our DFT code, r²SCAN DFPT Γ-point phonons, permittivity and Born charges with their ground state (42 atoms, 20 k-points, further k-points of its own for the field's response): 5.1 min on 16 vCPUs (AMD EPYC).", "pydefect, finite-size charge corrections, 23 runs: 2 to 3 s each on 4 vCPUs (AMD EPYC), summing to 50 s.", "Its runs, timed or not, include those on the perfect crystal, and the semilocal search for the defect's structures."]}}